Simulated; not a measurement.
{"formula": "La10Se19", "space_group": "P4_2/n", "property": "point defect", "of": {"defect": "S on Se's site", "site": ["Se", "8g", 0.0525, 0.1488, 0.5631]}, "method": {"name": "r²SCAN+rVV10 supercell at one k-point, searched from several starting structures in PBEsol, corrected for its size, and set against HSE06's band edges", "program": "VASP 6.6.1, with our DFT code for the band edges and the permittivity, and pydefect 0.10.1 for the correction"}, "notes": ["An electron that might trap itself beside it wasn't sought. Only the nearest neighbours are listed, so longer bonds may be left out."], "caution": "Some of these results are doubtful; see the notes after them.", "structure": {"origin_choice": 2, "cell": {"a": 9.462, "c": 17.107}, "sites": [["La", "4e", 0.75, 0.25, 0.1153], ["La", "8g", 0.043, 0.1528, 0.3795], ["La", "8g", 0.0543, 0.1482, 0.8964], ["Se", "2a", 0.25, 0.25, 0.25], ["Se", "4e", 0.75, 0.25, 0.4341], ["Se", "8g", 0.028, 0.6786, 0.2504], ["Se", "8g", 0.0486, 0.1522, 0.0736], ["Se", "8g", 0.0525, 0.1488, 0.5631], ["Se", "8g", 0.0708, 0.6145, 0.7492]], "relaxed_in": "r²SCAN+rVV10", "starting_structure": "a calculated one from the Materials Project"}, "values": {"stable_charges": null, "transition_levels": null, "formation_energy_with_fermi_level_at_valence_band_top_eV": null, "formation_energy_with_fermi_level_in_mid_gap_eV": null}, "ground_state": {"method": "r²SCAN+rVV10", "program": "our DFT code", "energy_above_hull_meV_per_atom": 0, "magnetic_order": "none"}, "notes_on_the_results": {"notes": ["Charges from +2 to −2 were calculated, in a supercell of 58 atoms whose images lie 9.5 Å apart. There, at one mean-value k-point, away from Γ, VASP relaxed 18 defect structures with PBEsol, and then, with r²SCAN+rVV10, the best at each charge that the defect held. A relaxation stops, often at its first step in the second functional, once it is predicted to gain under 4 meV more in the first or 8 meV in the second, and that gain is counted. One that runs out of steps may have up to 50 meV left. The size correction (after Kumagai and Oba) uses a static permittivity of 16 to 29 by axis. Of three sites it is on the one that is lowest at a charge of 0, by 0.09 and 0.12 eV in PBEsol. Its other charges were started only there, and on another site its levels may differ. Of the six sites that Se has, only three were calculated.", "The band edges are HSE06's, by our DFT code, 1.0 eV apart. Aligned by the mean electrostatic potential, HSE06's valence-band top lies 0.20 eV below r²SCAN+rVV10's, and its conduction-band bottom 0.06 eV above r²SCAN+rVV10's, whose gap is 0.79 eV with the supercell's settings. Unless it is said below, a deep level stays put while those edges move, so its depth changes by that edge's shift.", "The defect's levels aren't settled, since the search for a trapped hole found only one that has at most a quarter of its orbital on any one atom, and whose depth this method can't give.", "What follows is what came out all the same, and none of it is settled. The states that are counted give no level in the gap.", "At a charge of 0, it has 5 La at 2.95 to 3.13 Å and 3 Se at 3.63 to 3.70 Å, where Se had 5 La at 3.03 to 3.15 Å and 3 Se at 3.65 to 3.68 Å.", "Formation energy, not settled: 0.07 eV with the Fermi level in mid-gap (0.07 eV at the valence-band top and 0.07 eV at the conduction-band bottom), under the conditions of growth that favour the defect most, with chemical potentials, counted from the elements at 0 K, of −0.60 eV for S and −0.34 eV for Se, in equilibrium with solid La₂SeS₂ from our own calculations and solid LaSeS from the Materials Project.", "Much of the conduction-band bottom lies on La, whose 4f levels r²SCAN+rVV10 misplaces, so the defect's levels are less sure than usual.", "These further numbers aren't settled. At a charge of +1 the search for a trapped hole found one that is bound by 0.16 eV, but only 14% of it lies on its leading atom. The distortion that traps the hole costs 0.27 eV, so that its light would peak at 0.62 eV.", "The remaining notes are on the crystal's structure and ground state.", "At its size, the gap in r²SCAN+rVV10 is typically 20 to 40% too narrow, by our tests, and can be under half the real one."], "on_the_method": {"known_error": "This sort of defect wasn't checked systematically, but donors' levels deeper than 0.1 eV were 0.4 eV from measured ones on average, and anion vacancies' 0.6 eV; formation energies were 0.5 eV off for Schottky and Frenkel pairs, nearly all in halides, and a like calculation of neutral oxygen vacancies was 0.8 eV off."}}, "run_times": {"this_property": ["Our DFT code, r²SCAN single point, 2 runs (58 atoms): 16 s (8 k-points) and 30 s (36 k-points) on 16 vCPUs (AMD EPYC).", "Our DFT code, r²SCAN single point with band energies, 6 runs (58 atoms, 18 k-points): from 30 s (bands at 4 k-points) to 71 s (bands at 25 k-points) on 16 vCPUs, summing to 5.2 min.", "Our DFT code, HSE06 single point with band energies (58 atoms, 4 k-points, bands at 2 k-points): 34 min on 32 vCPUs (AMD EPYC).", "Our DFT code, r²SCAN DFPT Γ-point phonons, permittivity and Born charges with their ground state (58 atoms, 18 k-points, further k-points of its own for the field's response): 15 min on 16 vCPUs (AMD EPYC).", "pydefect, finite-size charge corrections, 24 runs: 3 to 9 s each on 4 vCPUs, summing to 89 s.", "Its runs, timed or not, include those on the perfect crystal, and any on an element, but not those behind its hull of competing phases."]}}